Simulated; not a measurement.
{"formula": "KAu2UI8", "space_group": "P-1", "property": "altermagnetism and spin splitting", "method": {"name": "r²SCAN+rVV10", "program": "dft", "known_error": "Its classing of a given order agreed with a second analysis for all 137 antiferromagnets in our tests, so it is as sure as the calculated order and structure."}, "notes": ["In the calculated order, spins are opposed in all of the U–U pairs at 7.38 Å and in none at 7.98 Å. The real crystal's pattern can be another.", "The values leave out spin–orbit coupling.", "The remaining notes are on the crystal's structure and ground state.", "A partly filled 5f shell has several states in r²SCAN, and a calculation can end in one that is up to 0.1 eV per atom above the lowest, with another gap and another ranking of the magnetic orders.", "The moments on uranium are the spins alone, without the orbital moment, which opposes the spin and is usually as large or larger. The real moments on uranium, and their order, may be quite different, or they may vanish.", "r²SCAN puts the filled 5f levels of uranium too high and the empty ones too low, so the real gap may be much wider than r²SCAN's, as it was by 1.5 to 2 eV in our tests of three dioxides.", "r²SCAN+rVV10 can choose the wrong magnetic order, or give one to a crystal that really has none."], "caution": "The crystal's structure or ground state is in some doubt; see the notes after the results.", "values": {"is_altermagnet": false, "largest_spin_moment_within_a_sphere_μB": 1.64}, "structure": {"cell": {"a": 7.375, "b": 7.98, "c": 9.497, "alpha": 76.64, "beta": 89.55, "gamma": 64.11}, "sites": [["K", "1a", 0, 0, 0], ["Au", "2i", 0.0653, 0.5739, 0.7556], ["U", "1b", 0, 0, 0.5], ["I", "2i", 0.2175, 0.2452, 0.4633], ["I", "2i", 0.2879, 0.7529, 0.3347], ["I", "2i", 0.2682, 0.2588, 0.9614], ["I", "2i", 0.3047, 0.7718, 0.7574]], "relaxed_in": "r²SCAN+rVV10", "starting_structure": "a calculated one from the Alexandria database"}, "ground_state": {"method": "r²SCAN+rVV10", "program": "dft", "energy_above_hull_meV_per_atom": 58, "magnetic_order": "antiferromagnetic"}, "notes_on_the_results": {"notes": ["It isn't an altermagnet, since a translation takes one spin's atoms to the other's, which makes the two spins' bands the same at every k-point. None of the orders that were searched is one.", "The remaining notes are on the crystal's structure and ground state.", "The crystal's relaxation moved far from the starting structure.", "The ground state's band edges weren't searched for again with spin–orbit coupling, so its gap with that may be too wide."]}}